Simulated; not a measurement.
{"property": "hyperfine couplings of a paramagnetic defect, as ESR and ENDOR would see them", "host": "wurtzite GaN", "formula": "GaN", "defect": "Ca on a site of Ga next to an interstitial F", "symbol": "Ca_Ga–F_i", "charge": -1, "spin_S": "1/2", "method": "Every coupling is calculated by DFT, and not measured, in the plane-wave PAW program VASP 6.6.1 (a patched build), with the tensors as in Szász, Hornos, Marsman and Gali (Phys. Rev. B 88, 075202). Each is under its method's name: the screened hybrid HSE06; DD-PBE0, an unscreened hybrid with a share of 1/ε∞ = 0.184 of exact exchange (with ε∞ from r²SCAN in our DFT code); the meta-GGA r²SCAN; or the GGA PBEsol. With less exact exchange a trapped carrier tends to spread further. The cell has 156 sites, on r²SCAN's lattice from our DFT code, with the Γ point alone, a cutoff of 405 eV and the PAW files Ca_sv_GW, F, Ga_d_GW and N. The starting structure and the spin came from an earlier search over sites, shapes and spins, in r²SCAN and HSE06 in our DFT code. HSE06 relaxed it at that spin, aiming at forces under 0.05 eV/Å. Each method was then made self-consistent at that one structure and spin, from HSE06's orbitals. To show the one k-point's error, which is probably smaller in the hybrids, PBEsol was also run on a 2×2×2 Monkhorst–Pack mesh. The contact term includes VASP's perturbative term for the core's polarisation at F and N, which VASP finds with a GGA's potential in every method. It leaves out the frozen core's polarisation at Ca and Ga. The calculation is scalar-relativistic, with no spin–orbit coupling, and so has no g shift and no orbital term. It has no vibrations either. Nuclear spins, moments and abundances are from EasySpin's table, after Stone (IAEA INDC(NDS)-0658 and 0650).", "lab_check": "For nuclei other than transition-metal guests' own, the method passed its check against 73 measured couplings of 45 centres: HSE06's median error in a coupling's size was 7%, with 65 within 30%. DD-PBE0's was 7%, r²SCAN's 10% and PBEsol's 19%. HSE06's median error in 16 measured quadrupole couplings' sizes was 8%, and 58 of 71 centres had the point group of their source's model. Signs weren't checked, and many of the measured values were read from abstracts or from others' tables. Another 8 measured centres have no finished calculation.", "known_error": "In tests in HSE06 on a few centres, the largest coupling of the atom with the most spin changed by up to 7% in a cell twice as large (5 centres, in SiC, AlN, Si₃N₄ and HfO₂), by up to 3% with a higher cutoff and finer grids (9 centres), and by under 1% when relaxed further (10). In the first two of those tests, weaker couplings changed by up to 11% and 6%. All of those were at the Γ point. For five more centres in smaller cells of InGaZnO₄, In₂O₃ and ZnO, three of them at a mean-value point, the higher cutoff and finer grids changed none by over 4%. In narrower gaps the spin reaches further, and the errors are larger: for Se⁺ in Si, in PBEsol, 512 sites on a mesh changed the nearest Si's coupling by about 20%, and a weaker one by over a factor of two. Each PAW file was tested on a few small radicals or free ions, against all-electron X2C in PySCF in the same functional, with the coupling's operator by our own code. Each isotope below has VASP's error in a for the worst test with s-like spin, and for the worst with pure p or d spin, whose a comes from polarisation alone, where there was such a test. Those errors are percentages of the all-electron HSE06 value, and a positive one lies on the side away from zero. With p or d spin, much of r²SCAN's and PBEsol's difference from HSE06 in a is this error in the core's treatment, so b and the atoms' spins compare the functionals more fairly. The field gradients weren't tested in that way. Quadrupole couplings of B, Zn, Ga, Ge and In may be somewhat off. Searching 61 defects again, with three times the random moves, found a lower state at 7 of their 183 stable charges (4%).", "definitions": "Couplings are for H = S·A·I, with the state's whole spin S, and include the sign of the isotope's magnetic moment. The isotropic part a is the contact term. The axial part b is half of the dipolar principal value of largest size, so an axial tensor has a + 2b along its axis and a − b across it. At g = 2, 28.0 MHz splits a line by 1 mT. Vzz is the electric field gradient's principal value of largest size, and η is |Vxx − Vyy|/|Vzz|. In the methods other than HSE06, b and Vzz are from the principal values whose axes lie nearest to HSE06's. An atom's spin is the net spin, in electrons, of all the space that is nearer to it than to any other atom, so a vacancy's is shared among its neighbours. The parts by angular momentum are those within its PAW sphere, which misses much of a diffuse orbital and can take in some of a neighbour's. Places are in Å from the defect's middle. They and the axes are in the Cartesian frame of the primitive cell below. A small v is a vacancy.", "structure_in_HSE06": {"in_words": "One F lies between the sites, with 4 Ga at 2.00 to 2.51 Å, 1 Ca at 2.19 Å and 5 N at 2.25 to 2.54 Å. One Ca lies on a 4-fold site of Ga, with 1 F at 2.19 Å and 4 N at 2.22 to 2.40 Å. Those two atoms are 2.19 Å apart.", "atoms_as_element_x_y_z_spin": ["F -0.04 -0.80 -0.75 0.04", "Ca 0.04 0.80 0.75 0.03", "Ga -1.54 -0.08 -1.86 -0.01", "Ga 1.71 -0.05 -1.72 0.00", "Ga 0.08 -2.76 -1.71 0.00", "N 0.09 2.93 0.13 0.00", "N 0.08 0.87 2.99 0.00", "N -2.04 -0.24 0.11 0.79", "N 2.02 -0.12 0.19 0.01", "N 0.09 -2.89 0.28 0.00", "N 0.09 0.96 -2.41 0.01", "Ga -1.55 -2.00 0.85 -0.01", "N -1.55 -1.93 -2.45 0.00", "Ga 1.73 -1.89 0.84 0.00", "N 1.70 -1.90 -2.40 0.00"]}, "spin_on_all_atoms_by_element": {"HSE06": {"Ca": 0.03, "F": 0.04, "Ga": -0.01, "N": 0.94}, "DD-PBE0": {"Ca": 0.03, "F": 0.04, "Ga": -0.01, "N": 0.94}, "r²SCAN": {"Ca": 0.03, "F": 0.04, "Ga": -0.01, "N": 0.94}, "PBEsol": {"Ca": 0.03, "F": 0.05, "Ga": 0.01, "N": 0.92}, "PBEsol on the mesh": {"Ca": 0.03, "F": 0.04, "Ga": 0.01, "N": 0.92}}, "isotopes": {"¹⁹F": {"I": "1/2", "γ/2π_MHz/T": 40.078, "natural_abundance_percent": 100.0, "tests_on_radicals": {"with s-like spin": {"all_electron_a_in_HSE06_MHz": 999, "VASP's_error_percent": {"HSE06": -1, "r²SCAN": 7, "PBEsol": 0}}, "with pure p spin": {"all_electron_a_in_HSE06_MHz": 153, "VASP's_error_percent": {"HSE06": 32, "r²SCAN": 205, "PBEsol": 59}}, "VASP's_error_in_b_in_HSE06_percent": 1}}, "⁴³Ca": {"I": "7/2", "γ/2π_MHz/T": -2.869, "Q_barn": -0.0408, "natural_abundance_percent": 0.135, "tests_on_radicals": {"with s-like spin": {"all_electron_a_in_HSE06_MHz": -299, "VASP's_error_percent": {"HSE06": 2, "r²SCAN": 3, "PBEsol": 3}}, "VASP's_error_in_b_in_HSE06_percent": -3}}, "⁶⁹Ga": {"I": "3/2", "γ/2π_MHz/T": 10.248, "Q_barn": 0.171, "natural_abundance_percent": 60.108, "tests_on_radicals": {"with s-like spin": {"all_electron_a_in_HSE06_MHz": 1783, "VASP's_error_percent": {"HSE06": -1, "r²SCAN": -3, "PBEsol": 0}}, "with pure p spin": {"all_electron_a_in_HSE06_MHz": -310, "VASP's_error_percent": {"HSE06": 22, "r²SCAN": 31, "PBEsol": 5}}, "VASP's_error_in_b_in_HSE06_percent": -2}}, "¹⁴N": {"I": "1", "γ/2π_MHz/T": 3.078, "Q_barn": 0.02044, "natural_abundance_percent": 99.632, "tests_on_radicals": {"with s-like spin": {"all_electron_a_in_HSE06_MHz": 127, "VASP's_error_percent": {"HSE06": 2, "r²SCAN": 13, "PBEsol": 5}}, "with pure p spin": {"all_electron_a_in_HSE06_MHz": 26.2, "VASP's_error_percent": {"HSE06": 6, "r²SCAN": 67, "PBEsol": 22}}, "VASP's_error_in_b_in_HSE06_percent": 3}}}, "about_the_shells": "No symmetry was imposed on the runs. The approximate point group has those of the crystal's operations that keep the nearby atoms within 0.07 Å (0.2 Å in a flexible network, if its bonds match), and the main spins and their couplings within 15%, in HSE06 or on a mesh if one was run. Spins and tensors are averaged over it, since the supercell and its k-point often have less symmetry than the defect. Where they split like nuclei by more than that, the group found is too low. A shell is the nuclei of one element that lie about as far from the defect's middle and whose principal values match within about 5% of the largest, by symmetry or by chance. Its values are their mean, and its place, neighbours and axis are those of one of them. Only the defect's own atoms, those with the most spin and the most strongly coupled are given, and none that lies nearly as close to the defect's image in the next cell. The values are for one frozen structure, whose spin can be gathered on fewer atoms than ESR finds. A real centre that hops or tunnels between like distortions shows their average, and one on another of the host's sites may differ.", "approximate_point_group": "C1", "shells": [{"nucleus": "¹⁹F", "count": 1, "role": "the defect's own", "place_Å": "-0.04 -0.80 -0.75", "from_the_nearest_atom_with_the_most_spin_Å": 2.25, "neighbours": "3 Ga at 2.00 to 2.19 Å, 1 Ca at 2.19 Å and 1 N at 2.25 Å", "spin_on_each_atom": {"HSE06": 0.036, "DD-PBE0": 0.039, "r²SCAN": 0.04, "PBEsol": 0.046, "PBEsol on the mesh": 0.045}, "spin_in_its_sphere_in_HSE06": {"s": 0.001, "p": 0.032}, "isotropic_a_MHz": {"HSE06": 79.3, "DD-PBE0": 69.9, "r²SCAN": 79.9, "PBEsol": 27.5, "PBEsol on the mesh": 25.4}, "core's_part_of_a_in_HSE06_MHz": -49.1, "axial_b_MHz": {"HSE06": 75.7, "DD-PBE0": 80.5, "r²SCAN": 83.0, "PBEsol": 90.1, "PBEsol on the mesh": 88.1}, "principal_values_in_HSE06_MHz": [231, 4.79, 2.36], "axis_of_b_in_HSE06": "0.85 -0.30 -0.43"}, {"nucleus": "⁴³Ca", "count": 1, "role": "the defect's own", "place_Å": "0.04 0.80 0.75", "from_the_nearest_atom_with_the_most_spin_Å": 2.4, "neighbours": "1 F at 2.19 Å and 4 N at 2.22 to 2.40 Å", "spin_on_each_atom": {"HSE06": 0.031, "DD-PBE0": 0.03, "r²SCAN": 0.029, "PBEsol": 0.029, "PBEsol on the mesh": 0.03}, "spin_in_its_sphere_in_HSE06": {"s": 0.003, "p": 0.006, "d": 0.017}, "isotropic_a_MHz": {"HSE06": -8.68, "DD-PBE0": -6.4, "r²SCAN": -5.14, "PBEsol": 2.86, "PBEsol on the mesh": 3.57}, "axial_b_MHz": {"HSE06": -3.94, "DD-PBE0": -3.96, "r²SCAN": -4.11, "PBEsol": -4.22, "PBEsol on the mesh": -4.44}, "principal_values_in_HSE06_MHz": [-16.6, -4.82, -4.65], "axis_of_b_in_HSE06": "0.93 0.34 0.16", "quadrupole_coupling_eQVzz/h_MHz": {"HSE06": 3.75, "DD-PBE0": 3.73, "r²SCAN": 3.74, "PBEsol": 3.53, "PBEsol on the mesh": 3.61}, "η_in_HSE06": 0.96}, {"nucleus": "⁶⁹Ga", "count": 1, "place_Å": "-3.25 0.97 0.93", "from_the_nearest_atom_with_the_most_spin_Å": 1.89, "neighbours": "4 N at 1.89 to 1.94 Å", "spin_on_each_atom": {"HSE06": -0.002, "DD-PBE0": -0.001, "r²SCAN": -0.003, "PBEsol": 0.003, "PBEsol on the mesh": 0.003}, "spin_in_its_sphere_in_HSE06": {"s": -0.007, "p": -0.006, "d": 0.013}, "isotropic_a_MHz": {"HSE06": -123, "DD-PBE0": -118, "r²SCAN": -121, "PBEsol": -87.9, "PBEsol on the mesh": -87.1}, "axial_b_MHz": {"HSE06": 5.31, "DD-PBE0": 5.6, "r²SCAN": 4.99, "PBEsol": 5.07, "PBEsol on the mesh": 4.96}, "principal_values_in_HSE06_MHz": [-129, -127, -112], "axis_of_b_in_HSE06": "0.73 -0.60 -0.33", "quadrupole_coupling_eQVzz/h_MHz": {"HSE06": 18.6, "DD-PBE0": 18.6, "r²SCAN": 17.9, "PBEsol": 17.1, "PBEsol on the mesh": 17.3}, "η_in_HSE06": 0.38}, {"nucleus": "¹⁴N", "count": 1, "role": "the one with the most spin in HSE06", "place_Å": "-2.04 -0.24 0.11", "neighbours": "3 Ga at 1.89 to 2.04 Å and 1 Ca at 2.40 Å", "spin_on_each_atom": {"HSE06": 0.791, "DD-PBE0": 0.765, "r²SCAN": 0.745, "PBEsol": 0.588, "PBEsol on the mesh": 0.599}, "spin_in_its_sphere_in_HSE06": {"s": 0.02, "p": 0.524}, "isotropic_a_MHz": {"HSE06": 26.6, "DD-PBE0": 24.0, "r²SCAN": 49.4, "PBEsol": 17.0, "PBEsol on the mesh": 17.3}, "core's_part_of_a_in_HSE06_MHz": -38.1, "axial_b_MHz": {"HSE06": 37.3, "DD-PBE0": 36.4, "r²SCAN": 36.0, "PBEsol": 27.6, "PBEsol on the mesh": 28.1}, "principal_values_in_HSE06_MHz": [101, -10.8, -10.6], "axis_of_b_in_HSE06": "0.94 0.32 0.12", "quadrupole_coupling_eQVzz/h_MHz": {"HSE06": 4.33, "DD-PBE0": 4.13, "r²SCAN": 3.88, "PBEsol": 2.51, "PBEsol on the mesh": 2.59}, "η_in_HSE06": 0.22}, {"nucleus": "⁶⁹Ga", "count": 1, "place_Å": "-1.55 -2.00 0.85", "from_the_nearest_atom_with_the_most_spin_Å": 1.97, "neighbours": "4 N at 1.93 to 1.97 Å", "spin_on_each_atom": {"HSE06": -0.007, "DD-PBE0": -0.006, "r²SCAN": -0.008, "PBEsol": -0.004, "PBEsol on the mesh": -0.004}, "spin_in_its_sphere_in_HSE06": {"s": -0.005, "p": -0.011, "d": 0.005}, "isotropic_a_MHz": {"HSE06": -77.8, "DD-PBE0": -73.1, "r²SCAN": -75.4, "PBEsol": -61.4, "PBEsol on the mesh": -61.7}, "axial_b_MHz": {"HSE06": -2.04, "DD-PBE0": -1.89, "r²SCAN": -2.42, "PBEsol": -1.78, "PBEsol on the mesh": -1.71}, "principal_values_in_HSE06_MHz": [-81.9, -76.2, -75.3], "axis_of_b_in_HSE06": "-0.13 0.83 -0.55", "quadrupole_coupling_eQVzz/h_MHz": {"HSE06": 20.1, "DD-PBE0": 19.7, "r²SCAN": 19.0, "PBEsol": 16.6, "PBEsol on the mesh": 16.8}, "η_in_HSE06": 0.73}, {"nucleus": "⁶⁹Ga", "count": 1, "place_Å": "-1.54 -0.08 -1.86", "from_the_nearest_atom_with_the_most_spin_Å": 2.04, "neighbours": "4 N at 1.95 to 2.04 Å and 1 F at 2.00 Å", "spin_on_each_atom": {"HSE06": -0.005, "DD-PBE0": -0.005, "r²SCAN": -0.006, "PBEsol": -0.003, "PBEsol on the mesh": -0.003}, "spin_in_its_sphere_in_HSE06": {"s": -0.003, "p": -0.008, "d": 0.003}, "isotropic_a_MHz": {"HSE06": -54.2, "DD-PBE0": -51.9, "r²SCAN": -55.1, "PBEsol": -47.4, "PBEsol on the mesh": -47.8}, "axial_b_MHz": {"HSE06": -1.46, "DD-PBE0": -1.3, "r²SCAN": -1.71, "PBEsol": -1.2, "PBEsol on the mesh": -1.24}, "principal_values_in_HSE06_MHz": [-57.1, -53.2, -52.3], "axis_of_b_in_HSE06": "-0.06 -0.14 0.99", "quadrupole_coupling_eQVzz/h_MHz": {"HSE06": 24.0, "DD-PBE0": 23.5, "r²SCAN": 22.5, "PBEsol": 19.7, "PBEsol on the mesh": 19.9}, "η_in_HSE06": 0.52}, {"nucleus": "⁶⁹Ga", "count": 1, "place_Å": "-6.33 0.89 0.86", "from_the_nearest_atom_with_the_most_spin_Å": 4.5, "neighbours": "4 N at 1.93 to 1.95 Å", "spin_on_each_atom": {"HSE06": 0.008, "DD-PBE0": 0.009, "r²SCAN": 0.009, "PBEsol": 0.01, "PBEsol on the mesh": 0.01}, "spin_in_its_sphere_in_HSE06": {"s": 0.001, "p": 0.007, "d": 0.002}, "isotropic_a_MHz": {"HSE06": 15.0, "DD-PBE0": 14.7, "r²SCAN": 14.4, "PBEsol": 13.0, "PBEsol on the mesh": 12.2}, "axial_b_MHz": {"HSE06": 5.46, "DD-PBE0": 5.92, "r²SCAN": 6.16, "PBEsol": 6.59, "PBEsol on the mesh": 6.76}, "principal_values_in_HSE06_MHz": [25.9, 9.7, 9.34], "axis_of_b_in_HSE06": "0.77 -0.53 -0.37", "quadrupole_coupling_eQVzz/h_MHz": {"HSE06": -5.59, "DD-PBE0": -5.64, "r²SCAN": -5.46, "PBEsol": -5.07, "PBEsol on the mesh": -5.28}, "η_in_HSE06": 0.54}, {"nucleus": "¹⁴N", "count": 1, "place_Å": "-4.75 -0.04 0.21", "from_the_nearest_atom_with_the_most_spin_Å": 2.72, "neighbours": "4 Ga at 1.94 to 1.96 Å", "spin_on_each_atom": {"HSE06": 0.095, "DD-PBE0": 0.101, "r²SCAN": 0.104, "PBEsol": 0.109, "PBEsol on the mesh": 0.111}, "spin_in_its_sphere_in_HSE06": {"s": 0.006, "p": 0.069}, "isotropic_a_MHz": {"HSE06": 13.2, "DD-PBE0": 12.5, "r²SCAN": 15.1, "PBEsol": 9.87, "PBEsol on the mesh": 10.0}, "core's_part_of_a_in_HSE06_MHz": -5.07, "axial_b_MHz": {"HSE06": 5.15, "DD-PBE0": 5.46, "r²SCAN": 5.65, "PBEsol": 5.62, "PBEsol on the mesh": 5.71}, "principal_values_in_HSE06_MHz": [23.5, 8.09, 8.08], "axis_of_b_in_HSE06": "1.00 0.03 0.04", "quadrupole_coupling_eQVzz/h_MHz": {"HSE06": -0.21, "DD-PBE0": -0.24, "r²SCAN": -0.23, "PBEsol": -0.26, "PBEsol on the mesh": -0.25}, "η_in_HSE06": 0.95}], "agreement_between_methods": {"about": "Each is against HSE06. The overlap is 1 − Σ|s − s′|/Σ(|s| + |s′|) over all atoms, and is 1 where their spins are the same. The counts and the mean are over the shells above that have a principal value of 5 MHz or more in HSE06, and the mean is of the changes' sizes, in the principal value whose axis lies nearest to that of HSE06's largest.", "DD-PBE0": {"overlap_of_the_atoms'_spins": 0.97, "shells_with_the_same_sign_of_a": "8 of 8", "same_strongest_shell": true, "mean_change_in_the_largest_principal_value_percent": 4}, "r²SCAN": {"overlap_of_the_atoms'_spins": 0.95, "shells_with_the_same_sign_of_a": "8 of 8", "same_strongest_shell": true, "mean_change_in_the_largest_principal_value_percent": 8}, "PBEsol": {"overlap_of_the_atoms'_spins": 0.8, "shells_with_the_same_sign_of_a": "7 of 8", "same_strongest_shell": true, "mean_change_in_the_largest_principal_value_percent": 22}}, "host_crystal": {"space_group": "P6_3mc", "primitive_cell_Å": ["3.1839 0.0000 0.0000", "-1.5920 2.7574 0.0000", "0.0000 0.0000 5.1846"], "supercell_matrix": [[3, -1, 1], [-2, -3, 2], [1, -2, -2]], "nearest_image_Å": 12.6}, "run_times": ["a rough start in PBEsol or PBEsol+U, an HSE06 relaxation, and the couplings in HSE06 and then in the three other methods, and in PBEsol on a mesh, in VASP (157 atoms): 10,853 s on 32 vCPUs (AMD EPYC)."]}